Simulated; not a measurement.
{"series": "β-Hydride elimination from OMe in MMe2(OMe), in the gas", "what_changes": "the central atom, M", "about": "These values are gathered from the members' own records, and the series may have further members that aren't given here. A pair of members is compared in the methods that have both. The methods disagree on it if two put it in opposite orders, each by more than any stated margin, and it's otherwise too close to tell if one is within that margin. Signs are counted likewise. A percentage is null where the mean size is within the margin. Agreement between methods doesn't show that they're right.", "quantities": [{"quantity": "the reaction's enthalpy at 298 K, in kJ/mol", "methods_and_checks": ["Single points, in Gaussian bases, on PBE0-D3(BJ) structures, with shared vibrational and spin–orbit terms. CCSD(T) is in a triple-zeta basis, with MP2's correction to quadruple zeta. A member may never have been made. The check that follows covers only the members that are marked as within it. On 16 measured enthalpies of reductive elimination (of H2, CH4, SiH4 or a halogen, mostly from groups 13 and 14), ωB97M-V is off by a mean of 11 kJ/mol (3.7%), and passes the marks that were set beforehand."], "members": [{"member": "BMe2(OMe)", "ωB97M-V": 231.8, "PBE0-D3(BJ)": 239.4, "r²SCAN-D4": 237.2, "ωB97M(2)": 230.8, "CCSD(T)": 229.9}, {"member": "AlMe2(OMe)", "ωB97M-V": 226.0, "PBE0-D3(BJ)": 231.9, "r²SCAN-D4": 234.1, "ωB97M(2)": 223.1, "CCSD(T)": 224.9}, {"member": "GaMe2(OMe)", "ωB97M-V": 153.4, "PBE0-D3(BJ)": 162.6, "r²SCAN-D4": 163.7, "ωB97M(2)": 156.1, "CCSD(T)": 156.1}, {"member": "InMe2(OMe)", "ωB97M-V": 125.1, "PBE0-D3(BJ)": 134.8, "r²SCAN-D4": 138.2, "ωB97M(2)": 128.5, "CCSD(T)": 127.6}], "agreement": {"margin": 4.0, "all methods": {"on_each_member's_sign": {"agree": 4, "disagree": 0}, "on_each_pair's_order": {"agree": 5, "disagree": 0, "too_close_to_tell": 1}}, "PBE0-D3(BJ) against ωB97M-V": {"on_each_member's_sign": {"agree": 4, "disagree": 0}, "on_each_pair's_order": {"agree": 6, "disagree": 0}, "mean_difference": 8.1, "mean_absolute_difference_as_percent_of_the_mean_size": 4.4, "mean_absolute_difference_in_changes_between_members_as_percent_of_their_mean_size": 3.3}, "r²SCAN-D4 against ωB97M-V": {"on_each_member's_sign": {"agree": 4, "disagree": 0}, "on_each_pair's_order": {"agree": 5, "disagree": 0, "too_close_to_tell": 1}, "mean_difference": 9.22, "mean_absolute_difference_as_percent_of_the_mean_size": 5.0, "mean_absolute_difference_in_changes_between_members_as_percent_of_their_mean_size": 6.4}, "ωB97M(2) against ωB97M-V": {"on_each_member's_sign": {"agree": 4, "disagree": 0}, "on_each_pair's_order": {"agree": 6, "disagree": 0}, "mean_difference": 0.55, "mean_absolute_difference_as_percent_of_the_mean_size": 1.4, "mean_absolute_difference_in_changes_between_members_as_percent_of_their_mean_size": 5.8}, "CCSD(T) against ωB97M-V": {"on_each_member's_sign": {"agree": 4, "disagree": 0}, "on_each_pair's_order": {"agree": 6, "disagree": 0}, "mean_difference": 0.55, "mean_absolute_difference_as_percent_of_the_mean_size": 1.1, "mean_absolute_difference_in_changes_between_members_as_percent_of_their_mean_size": 4.4}}}, {"quantity": "the saddle point's enthalpy over the separate reactants at 298 K, in kJ/mol", "methods_and_checks": ["Single points, in Gaussian bases, on PBE0-D3(BJ) structures, with shared vibrational and spin–orbit terms. CCSD(T) is in a triple-zeta basis, with MP2's correction to quadruple zeta. A member may never have been made. The check that follows covers only the members that are marked as within it. A check on 9 measured activation energies (of β-hydride elimination from alkyls of B, Al and Ga, and of the decay of SiH4, Si2H6 and GeH4) missed its marks, as only 5 gave a saddle in PBE0. With ωB97M-V added for such saddles, 9 of the same cases give one, and ωB97M-V is off by a mean of 10 kJ/mol (6.3%), and most on Si2H6, whose saddle lies under its products. Its changes between like molecules are 83% off, and too few are clear for a verdict."], "members": [{"member": "BMe2(OMe)", "ωB97M-V": 248.0, "PBE0-D3(BJ)": 248.1, "r²SCAN-D4": 241.7, "ωB97M(2)": 248.7, "CCSD(T)": 249.0}, {"member": "AlMe2(OMe)", "note": "In enthalpy the saddle lies below the separate products, so parting those takes more than this barrier.", "ωB97M-V": 189.1, "PBE0-D3(BJ)": 190.0, "r²SCAN-D4": 183.3, "ωB97M(2)": 189.4, "CCSD(T)": 191.3}, {"member": "GaMe2(OMe)", "note": "In enthalpy the saddle lies below the separate products, so parting those takes more than this barrier.", "ωB97M-V": 147.2, "PBE0-D3(BJ)": 147.5, "r²SCAN-D4": 138.6, "ωB97M(2)": 150.5, "CCSD(T)": 151.5}, {"member": "InMe2(OMe)", "note": "In enthalpy the saddle lies below the separate products, so parting those takes more than this barrier.", "ωB97M-V": 122.7, "PBE0-D3(BJ)": 122.3, "r²SCAN-D4": 114.2, "ωB97M(2)": 126.3, "CCSD(T)": 126.7}], "agreement": {"margin": 4.0, "all methods": {"on_each_member's_sign": {"agree": 4, "disagree": 0}, "on_each_pair's_order": {"agree": 6, "disagree": 0}}, "PBE0-D3(BJ) against ωB97M-V": {"on_each_member's_sign": {"agree": 4, "disagree": 0}, "on_each_pair's_order": {"agree": 6, "disagree": 0}, "mean_difference": 0.225, "mean_absolute_difference_as_percent_of_the_mean_size": 0.2, "mean_absolute_difference_in_changes_between_members_as_percent_of_their_mean_size": 1.0}, "r²SCAN-D4 against ωB97M-V": {"on_each_member's_sign": {"agree": 4, "disagree": 0}, "on_each_pair's_order": {"agree": 6, "disagree": 0}, "mean_difference": -7.3, "mean_absolute_difference_as_percent_of_the_mean_size": 4.1, "mean_absolute_difference_in_changes_between_members_as_percent_of_their_mean_size": 2.5}, "ωB97M(2) against ωB97M-V": {"on_each_member's_sign": {"agree": 4, "disagree": 0}, "on_each_pair's_order": {"agree": 6, "disagree": 0}, "mean_difference": 1.98, "mean_absolute_difference_as_percent_of_the_mean_size": 1.1, "mean_absolute_difference_in_changes_between_members_as_percent_of_their_mean_size": 3.0}, "CCSD(T) against ωB97M-V": {"on_each_member's_sign": {"agree": 4, "disagree": 0}, "on_each_pair's_order": {"agree": 6, "disagree": 0}, "mean_difference": 2.88, "mean_absolute_difference_as_percent_of_the_mean_size": 1.6, "mean_absolute_difference_in_changes_between_members_as_percent_of_their_mean_size": 2.8}}}]}